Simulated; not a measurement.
{"material": "amorphous Si₈₉N₆H₅ at 2.215 g/cm³", "family": "covalent amorphous films", "design": {"base": "Si", "second": "N", "second_percent": 6, "third": "H", "third_percent": 5, "fourth": null, "fourth_percent": 0, "packing": 94}, "nominal_atomic_percent": {"H": 5.0, "N": 6.0, "Si": 89.0}, "method": "One cell of this glass, which learned potentials quenched from the melt and DFT then relaxed. One cell's values scatter about the glass's. Springs hindered gas molecules from forming while it was hot, and where there is Si they also hinder any O from bonding to C or H. The density is an input. So fast a quench leaves far more dangling bonds than a real film has, and the composition may really crystallise or unmix. VASP then calculated the cells in r²SCAN+rVV10 at one k-point, without spin. A cell counts as relaxed if no force is over 0.15 eV/Å. A learned potential proposes how the ions follow a strain or a field, and directions in which it slides are pinned. That can leave one cell's modulus a fifth too high. The moduli are Voigt's averages, an upper bound. Neighbours are counted within 0.4 Å of the sum of their covalent radii but not across four-membered rings, and their means are over the atoms other than hydrogen. The mean bond length averages each kind of bond's median, and leaves out bonds to hydrogen. The formation energy is from the elements' crystals and molecules, whose runs had their own cutoff and k-meshes, with no correction. The electrons' responses are plain r²SCAN's. The spectrum is of independent electrons on a finer mesh, with the empty bands raised by HSE06's shift. The index is at 633 nm, from ε∞ in a finite field, with that spectrum's dispersion. A defect's absorption can pull a cell's index below √ε∞.", "check_against_measurements": {"summary": "Against measurements on deposited films, at their measured densities, this method's mean error, and its root-mean-square error in a change, were: Young's modulus 15% high and 31% (9 cases, and 4 with no value); index 31% high and 76% (10 cases, and 7 with no value); dielectric constant κ 4% low and 23% (13 cases, and 1 with no value). Over amorphous materials of all sorts, they were 1% high and 2% for 50 bond lengths, and 1% high and 13% for 53 coordination numbers. The index did no better than predicting no change. No formation energy or thermal conductivity was compared.", "properties": {"Young's modulus": {"bar": "missed, with an error in a change of 31%, against a bar of 22% and 143% for predicting no change", "least_change_taken_as_resolved": "37%"}, "dielectric constant κ": {"bar": "missed, with an error in a change of 23%, against a bar of 15% and 40% for predicting no change", "least_change_taken_as_resolved": "27%"}, "mean bond length": {"bar": "missed, with an error in a change of 2.7% among films, against a bar of 2% and 22% for predicting no change", "least_change_taken_as_resolved": "4%"}, "mean coordination number": {"bar": "missed, with an error in a change of 13% (15% among films), against a bar of 10% and 69% for predicting no change", "least_change_taken_as_resolved": "17%"}}, "failed": {"refractive index": "an error in a change of 76%, against a bar of 3.5% and 18% for predicting no change"}}, "doubts": ["Its gap in r²SCAN is under 0.25 eV on the spectrum's finer mesh, and defect levels often inflate such a cell's ε∞, which here is 14.2."], "atoms_in_the_cell": {"H": 5, "N": 5, "Si": 91}, "density_g_per_cm3": 2.215, "youngs_modulus_gpa": 115.75, "mean_coordination": 3.927, "mean_bond_length_angstrom": 2.335, "formation_energy_ev_per_atom": 0.161, "pressure_gpa": -2.672, "bulk_modulus_gpa": 67.475, "shear_modulus_gpa": 47.67, "electronic_dielectric_constant": 14.196, "hse06_gap_between_levels_at_gamma_ev": 0.575, "failures": [], "structure_from_the_learned_potential": {"cubic_cell_side_angstrom": 12.541, "positions_angstrom": {"H": [[5.701, 6.868, 4.778], [2.41, 4.896, 8.869], [2.336, 12.194, 2.735], [10.607, 4.752, 6.849], [8.396, 5.646, 10.823]], "N": [[3.237, 8.088, 11.063], [4.649, 10.619, 10.518], [5.064, 9.118, 0.351], [5.845, 8.152, 10.211], [3.126, 11.295, 0.741]], "Si": [[11.799, 5.383, 9.433], [5.738, 0.168, 1.432], [2.489, 7.837, 7.914], [9.59, 11.681, 9.658], [5.533, 7.801, 1.492], [7.662, 9.01, 6.924], [5.728, 6.44, 9.811], [6.108, 0.137, 8.27], [0.173, 3.413, 5.242], [11.771, 1.695, 11.062], [9.428, 1.09, 1.606], [7.536, 1.089, 0.17], [8.003, 11.669, 11.522], [9.581, 3.406, 2.041], [11.562, 0.778, 0.682], [1.177, 4.033, 8.941], [1.485, 5.182, 4.359], [4.961, 6.07, 5.813], [4.726, 2.997, 10.562], [0.158, 2.182, 2.125], [10.474, 3.645, 10.519], [2.071, 7.364, 1.799], [1.329, 2.658, 7.1], [4.655, 10.537, 1.32], [7.901, 4.829, 2.848], [2.47, 2.42, 1.773], [2.16, 12.429, 4.187], [11.032, 9.971, 3.068], [0.329, 0.548, 7.586], [10.378, 6.85, 7.978], [8.487, 6.843, 6.521], [8.481, 2.882, 5.751], [0.204, 6.262, 2.693], [11.454, 8.943, 7.287], [9.194, 8.1, 9.599], [2.704, 6.831, 5.686], [8.273, 10.227, 0.881], [2.849, 8.458, 3.867], [0.576, 8.82, 8.974], [6.961, 2.93, 11.301], [10.483, 8.104, 11.518], [5.04, 9.229, 3.354], [11.466, 12.508, 5.743], [2.162, 11.681, 8.157], [7.04, 8.969, 9.242], [9.538, 9.925, 8.134], [10.296, 4.569, 0.178], [3.531, 0.527, 0.742], [1.673, 10.551, 0.02], [4.69, 9.0, 11.189], [1.339, 2.542, 10.765], [3.42, 11.762, 10.032], [4.198, 0.561, 5.136], [10.442, 4.23, 5.447], [5.233, 2.389, 8.261], [0.984, 10.871, 10.192], [9.152, 0.615, 6.097], [12.328, 4.394, 1.316], [3.693, 2.462, 6.454], [3.272, 1.248, 11.096], [6.47, 10.156, 5.189], [3.371, 6.67, 9.989], [1.841, 8.232, 12.13], [8.453, 2.825, 9.473], [7.087, 5.297, 11.484], [11.993, 10.203, 5.275], [8.452, 0.686, 8.358], [3.926, 5.961, 1.358], [9.334, 6.067, 4.379], [7.773, 11.98, 4.512], [3.532, 4.955, 11.671], [6.095, 0.89, 3.661], [11.814, 12.453, 9.624], [3.327, 4.281, 3.056], [10.676, 7.484, 2.844], [9.145, 11.492, 2.691], [6.568, 5.862, 7.571], [5.009, 11.382, 6.521], [9.68, 6.812, 0.757], [3.121, 9.982, 6.971], [7.206, 3.615, 7.669], [10.337, 10.196, 12.427], [1.733, 3.853, 0.063], [1.802, 10.238, 5.005], [6.785, 3.138, 4.106], [6.286, 11.115, 9.987], [7.388, 6.381, 1.052], [0.007, 7.344, 10.733], [4.729, 3.951, 4.91], [0.214, 1.28, 4.256], [12.146, 11.027, 1.1]]}}, "structure_relaxed_by_dft": {"cubic_cell_side_angstrom": 12.541, "positions_angstrom": {"H": [[5.685, 6.912, 4.783], [2.402, 4.874, 8.859], [2.327, 12.156, 2.745], [10.653, 4.794, 6.7], [8.445, 5.618, 10.807]], "N": [[3.228, 8.138, 11.028], [4.776, 10.673, 10.535], [5.041, 9.112, 0.344], [5.834, 8.175, 10.188], [3.124, 11.294, 0.68]], "Si": [[11.778, 5.355, 9.473], [5.738, 0.17, 1.404], [2.448, 7.814, 7.902], [9.571, 11.705, 9.577], [5.531, 7.796, 1.486], [7.666, 9.015, 6.908], [5.734, 6.452, 9.799], [5.95, 0.119, 8.297], [0.161, 3.38, 5.196], [11.748, 1.685, 11.089], [9.421, 1.186, 1.678], [7.585, 1.074, 0.176], [8.145, 11.65, 11.538], [9.691, 3.449, 2.357], [11.53, 0.777, 0.713], [1.163, 4.022, 8.951], [1.489, 5.15, 4.332], [4.944, 6.095, 5.805], [4.745, 3.056, 10.582], [0.191, 2.15, 2.139], [10.446, 3.647, 10.624], [2.078, 7.342, 1.776], [1.303, 2.668, 7.085], [4.641, 10.535, 1.313], [7.828, 4.84, 2.836], [2.492, 2.388, 1.728], [2.148, 12.399, 4.199], [11.016, 9.987, 3.108], [0.385, 0.525, 7.613], [10.358, 6.787, 7.962], [8.472, 6.839, 6.504], [8.481, 2.902, 5.717], [0.202, 6.245, 2.677], [11.418, 8.887, 7.275], [9.176, 8.056, 9.579], [2.673, 6.797, 5.673], [8.219, 10.245, 0.96], [2.837, 8.446, 3.851], [0.521, 8.822, 8.976], [6.975, 2.942, 11.336], [10.461, 8.106, 11.496], [5.034, 9.224, 3.35], [11.458, 12.478, 5.799], [2.148, 11.596, 8.351], [7.055, 8.93, 9.204], [9.528, 9.901, 8.125], [10.29, 4.509, 0.325], [3.547, 0.524, 0.673], [1.639, 10.562, 12.526], [4.686, 9.045, 11.173], [1.328, 2.511, 10.749], [3.987, 12.028, 9.739], [4.181, 0.562, 5.144], [10.434, 4.233, 5.293], [5.246, 2.466, 8.255], [0.886, 10.88, 10.219], [9.096, 0.62, 6.108], [12.389, 4.361, 1.299], [3.664, 2.476, 6.467], [3.315, 1.284, 11.043], [6.465, 10.133, 5.169], [3.382, 6.709, 9.977], [1.842, 8.239, 12.127], [8.439, 2.841, 9.495], [7.12, 5.316, 11.463], [11.989, 10.175, 5.301], [8.367, 0.707, 8.382], [3.932, 5.944, 1.354], [9.263, 6.095, 4.349], [7.739, 11.988, 4.502], [3.526, 4.984, 11.65], [6.056, 0.905, 3.649], [11.772, 12.475, 9.614], [3.32, 4.245, 3.03], [10.664, 7.481, 2.835], [9.152, 11.571, 2.711], [6.548, 5.866, 7.563], [4.977, 11.333, 6.503], [9.697, 6.781, 0.748], [3.082, 9.976, 7.016], [7.243, 3.637, 7.656], [10.311, 10.113, 0.055], [1.77, 3.837, 0.027], [1.79, 10.216, 5.02], [6.736, 3.161, 4.104], [6.451, 11.066, 10.029], [7.388, 6.391, 1.037], [12.532, 7.343, 10.739], [4.696, 3.966, 4.917], [0.19, 1.215, 4.257], [12.154, 11.023, 1.156]]}}, "run_times": ["melt and quenches on learned NEPs in LAMMPS, and an anneal on PET-MAD-S 1.6, 6 runs (101 to 107 atoms): 4,284 to 4,506 s each on 4 vCPUs (AMD EPYC).", "r²SCAN+rVV10 relaxation in VASP, 6 runs (101 to 107 atoms): 505 to 1,239 s each on 16 vCPUs (AMD EPYC, Intel Xeon).", "r²SCAN response to a field in VASP, with no result, 2 runs: 87 to 3,022 s each on 16 vCPUs (AMD EPYC, Intel Xeon).", "r²SCAN+rVV10 elastic constants in VASP, 6 runs (101 to 107 atoms): 752 to 1,705 s each on 16 vCPUs (AMD EPYC, Intel Xeon).", "HSE06 levels in VASP, 4 runs (101 to 107 atoms): 102 to 146 s each on 16 vCPUs (AMD EPYC, Intel Xeon).", "r²SCAN optical spectrum in VASP, 4 runs (101 to 107 atoms): 632 to 1,274 s each on 16 vCPUs (AMD EPYC, Intel Xeon).", "r²SCAN response to a field in VASP, 2 runs (101 to 107 atoms): 2,324 to 2,885 s each on 16 vCPUs (AMD EPYC).", "r²SCAN+rVV10 force constants in VASP, 2 runs (101 to 107 atoms): 810 to 882 s each on 16 vCPUs (AMD EPYC)."]}